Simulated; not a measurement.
{"material": "ZrSe₂ on PtS₂", "family": "stacked monolayers of transition-metal dichalcogenides", "design": {"first": "PtS2", "second": "ZrSe2"}, "what": "The band offsets of one monolayer on another. The barrier for an electron is the second sheet's conduction edge less the first's, and for a hole the first's valence edge less the second's. Where a sheet's two faces are of different elements, the one named last faces the other sheet. A polar sheet's free structure may be given either way up. No sheet's stability was tested. Structures are Cartesian, in Å.", "method": "Each free sheet is relaxed in r²SCAN+rVV10 within its structure type, after a rough relaxation in PBEsol. Its band edges against the vacuum are HSE06's, with r²SCAN's shift by spin–orbit coupling. A slightly strained common cell, relaxed in r²SCAN+rVV10, adds the dipole that joining makes. It stands for a twisted or incommensurate stack, on which the spacing and binding depend. The sheets' mixing of states and screening of each other are left out, as are excitons, and an alloy is one ordered cell. All is in VASP, without spin polarisation.", "check_against_measurements": {"summary": "Five measured barriers for electrons, all between dichalcogenides of Mo, W or Pt, were missed by 0.07 eV on average, and the difference between two that share a sheet by 0.13 eV, against 0.29 for predicting no change. Three are differences of excitons' energies that neglect their binding, so are probably too small (Baranowski 2017, Catanzaro 2023, Zhao 2024), one is converted from a valence offset (Li 2021, with Goryca 2019's gaps), and the only one from tunnelling spectra was missed by 0.26 eV (Zhang 2025). No polar sheet, no sheet of Zr, Hf or Pd, and no gap or binding energy was checked.", "properties": {"barrier for electrons": {"bar": "missed, with only five measured junctions and four independent changes, where it asks for six of each (their error in a change was 0.13 eV, against 0.29 for predicting none)", "least_change_taken_as_resolved": "0.3 eV"}}, "failed": {"barrier for holes": "an error in a change of 1.12 eV, against a bar of 0.35 and 1.07 for predicting no change, mostly through three doubtful measurements among nine"}}, "first": {"name": "PtS2", "formula": "PtS2", "structure_type": "octahedra, like CdI₂", "edges_against_the_facing_vacuum_eV": {"r2SCAN": {"valence": -6.638, "conduction": -4.574}, "HSE06": {"valence": -7.033, "conduction": -4.344}, "HSE06_with_spin_orbit_shift": {"valence": -6.944, "conduction": -4.323}}, "edges_in_this_cell's_zone": ["0.49 Å⁻¹ from Γ", "0.46 Å⁻¹ from Γ"], "gap_eV": 2.621, "least_direct_gap_eV": 2.742, "vacuum_rise_from_far_to_facing_side_eV": -0.0, "before_relaxing": {"symbols": ["S", "Pt", "S"], "cell": [[3.4463, 0.0, 0.0], [-1.72315, 2.984583, 0.0], [0.0, 0.0, 16.719636]], "positions": [[-0.0, 1.989722, 7.0], [0.0, 0.0, 8.359818], [1.72315, 0.994861, 9.719636]]}, "relaxed": {"symbols": ["S", "Pt", "S"], "cell": [[3.526141, 0.0, 0.0], [-1.76307, 3.053728, 0.0], [0.0, 0.0, 16.491463]], "positions": [[-0.0, 2.035818, 7.0], [-0.0, 0.0, 8.245732], [1.76307, 1.017909, 9.491463]]}}, "second": {"name": "ZrSe2", "formula": "ZrSe2", "structure_type": "octahedra, like CdI₂", "edges_against_the_facing_vacuum_eV": {"r2SCAN": {"valence": -5.984, "conduction": -5.126}, "HSE06": {"valence": -6.212, "conduction": -4.981}, "HSE06_with_spin_orbit_shift": {"valence": -6.053, "conduction": -4.978}}, "edges_in_this_cell's_zone": ["Γ", "M"], "gap_eV": 1.075, "least_direct_gap_eV": 1.757, "vacuum_rise_from_far_to_facing_side_eV": -0.0, "before_relaxing": {"symbols": ["Se", "Zr", "Se"], "cell": [[3.8896, 0.0, 0.0], [-1.9448, 3.368492, 0.0], [0.0, 0.0, 17.069465]], "positions": [[0.0, 2.245662, 7.0], [0.0, 0.0, 8.534733], [1.9448, 1.122831, 10.069465]]}, "relaxed": {"symbols": ["Se", "Zr", "Se"], "cell": [[3.796468, 0.0, 0.0], [-1.898234, 3.287837, 0.0], [0.0, 0.0, 17.132523]], "positions": [[-0.0, 2.191892, 7.0], [-0.0, 0.0, 8.566262], [1.898234, 1.095946, 10.132523]]}}, "alignment": "type I, with both carriers lowest in ZrSe₂", "barriers_from_first_into_second_eV": {"electron": -0.641, "hole": -0.904}, "stack": {"principal_strains": [[-0.006, -0.006], [0.0061, 0.0061]], "spacing_A": 3.365, "rigid_binding_meV_per_A2": 14.27, "rise_of_second_sheet_by_the_dipole_eV": 0.014, "before_relaxing": {"symbols": ["S", "Pt", "S", "S", "Pt", "S", "S", "Pt", "S", "S", "Pt", "S", "S", "Pt", "S", "S", "Pt", "S", "S", "Pt", "S", "S", "Pt", "S", "S", "Pt", "S", "S", "Pt", "S", "S", "Pt", "S", "S", "Pt", "S", "S", "Pt", "S", "S", "Pt", "S", "S", "Pt", "S", "S", "Pt", "S", "S", "Pt", "S", "S", "Pt", "S", "S", "Pt", "S", "Se", "Zr", "Se", "Se", "Zr", "Se", "Se", "Zr", "Se", "Se", "Zr", "Se", "Se", "Zr", "Se", "Se", "Zr", "Se", "Se", "Zr", "Se", "Se", "Zr", "Se", "Se", "Zr", "Se", "Se", "Zr", "Se", "Se", "Zr", "Se", "Se", "Zr", "Se", "Se", "Zr", "Se", "Se", "Zr", "Se", "Se", "Zr", "Se", "Se", "Zr", "Se"], "cell": [[15.278259, 0.0, 0.0], [7.63913, 13.231361, 0.0], [0.0, 0.0, 22.962986]], "positions": [[13.670022, 3.714066, 7.0], [15.680319, 3.481937, 8.245732], [14.8762, 5.338969, 9.491463], [10.453546, 2.321291, 7.0], [12.463843, 2.089162, 8.245732], [11.659724, 3.946195, 9.491463], [7.237071, 0.928516, 7.0], [9.247367, 0.696387, 8.245732], [8.443249, 2.55342, 9.491463], [17.288557, 8.588778, 7.0], [19.298854, 8.356649, 8.245732], [18.494735, 10.213681, 9.491463], [14.072081, 7.196003, 7.0], [16.082378, 6.963874, 8.245732], [15.278259, 8.820907, 9.491463], [10.855606, 5.803228, 7.0], [12.865902, 5.571099, 8.245732], [12.061784, 7.428132, 9.491463], [7.63913, 4.410453, 7.0], [9.649427, 4.178324, 8.245732], [8.845308, 6.035357, 9.491463], [4.422655, 3.017678, 7.0], [6.432951, 2.78555, 8.245732], [5.628833, 4.642582, 9.491463], [1.206179, 1.624904, 7.0], [3.216476, 1.392775, 8.245732], [2.412357, 3.249807, 9.491463], [13.267963, 0.232129, 7.0], [0.0, 0.0, 8.245732], [14.474141, 1.857032, 9.491463], [17.690617, 12.070715, 7.0], [19.700913, 11.838586, 8.245732], [11.257665, 0.464258, 9.491463], [14.474141, 10.67794, 7.0], [16.484438, 10.445811, 8.245732], [15.680319, 12.302844, 9.491463], [11.257665, 9.285165, 7.0], [13.267962, 9.053036, 8.245732], [12.463843, 10.910069, 9.491463], [8.04119, 7.89239, 7.0], [10.051486, 7.660262, 8.245732], [9.247368, 9.517294, 9.491463], [4.824714, 6.499615, 7.0], [6.835011, 6.267487, 8.245732], [6.030892, 8.124519, 9.491463], [16.886498, 5.106841, 7.0], [3.618535, 4.874712, 8.245732], [18.092676, 6.731744, 9.491463], [11.659725, 12.767102, 7.0], [13.670021, 12.534973, 8.245732], [5.226773, 1.160645, 9.491463], [8.443249, 11.374327, 7.0], [10.453546, 11.142199, 8.245732], [9.649427, 12.999231, 9.491463], [20.505033, 9.981553, 7.0], [7.23707, 9.749424, 8.245732], [21.711211, 11.606456, 9.491463], [7.94913, 8.990907, 15.962986], [6.039347, 10.093521, 14.396724], [6.039348, 7.888294, 12.830463], [11.768695, 8.990907, 15.962986], [9.858912, 10.093521, 14.396724], [9.858912, 7.888294, 12.830463], [15.58826, 8.990907, 15.962986], [13.678477, 10.093521, 14.396724], [13.678477, 7.888294, 12.830463], [19.407825, 8.990907, 15.962986], [17.498042, 10.093521, 14.396724], [17.498042, 7.888294, 12.830463], [6.039348, 5.683067, 15.962986], [4.129565, 6.78568, 14.396724], [4.129565, 4.580453, 12.830463], [9.858913, 5.683067, 15.962986], [7.94913, 6.78568, 14.396724], [7.94913, 4.580453, 12.830463], [13.678477, 5.683067, 15.962986], [11.768694, 6.78568, 14.396724], [11.768695, 4.580453, 12.830463], [17.498042, 5.683067, 15.962986], [15.588259, 6.78568, 14.396724], [15.588259, 4.580453, 12.830463], [4.129565, 2.375226, 15.962986], [2.219782, 3.47784, 14.396724], [2.219783, 1.272613, 12.830463], [7.94913, 2.375226, 15.962986], [6.039347, 3.47784, 14.396724], [6.039347, 1.272613, 12.830463], [11.768695, 2.375226, 15.962986], [9.858912, 3.47784, 14.396724], [9.858912, 1.272613, 12.830463], [15.58826, 2.375226, 15.962986], [13.678477, 3.47784, 14.396724], [13.678477, 1.272613, 12.830463], [9.858913, 12.298747, 15.962986], [0.31, 0.17, 14.396724], [7.94913, 11.196134, 12.830463], [13.678477, 12.298747, 15.962986], [4.129565, 0.17, 14.396724], [11.768695, 11.196134, 12.830463], [17.498042, 12.298747, 15.962986], [7.94913, 0.17, 14.396724], [15.58826, 11.196134, 12.830463], [21.317607, 12.298747, 15.962986], [11.768694, 0.17, 14.396724], [19.407824, 11.196134, 12.830463]]}, "relaxed": {"symbols": ["S", "Pt", "S", "S", "Pt", "S", "S", "Pt", "S", "S", "Pt", "S", "S", "Pt", "S", "S", "Pt", "S", "S", "Pt", "S", "S", "Pt", "S", "S", "Pt", "S", "S", "Pt", "S", "S", "Pt", "S", "S", "Pt", "S", "S", "Pt", "S", "S", "Pt", "S", "S", "Pt", "S", "S", "Pt", "S", "S", "Pt", "S", "S", "Pt", "S", "S", "Pt", "S", "Se", "Zr", "Se", "Se", "Zr", "Se", "Se", "Zr", "Se", "Se", "Zr", "Se", "Se", "Zr", "Se", "Se", "Zr", "Se", "Se", "Zr", "Se", "Se", "Zr", "Se", "Se", "Zr", "Se", "Se", "Zr", "Se", "Se", "Zr", "Se", "Se", "Zr", "Se", "Se", "Zr", "Se", "Se", "Zr", "Se", "Se", "Zr", "Se", "Se", "Zr", "Se"], "cell": [[15.278259, 0.0, 0.0], [7.63913, 13.231361, 0.0], [0.0, 0.0, 22.995854]], "positions": [[13.670284, 3.71392, 7.000866], [15.680213, 3.483194, 8.259184], [14.871634, 5.343352, 9.513777], [10.45299, 2.322486, 7.000705], [12.464206, 2.086887, 8.257099], [11.660128, 3.939193, 9.508617], [7.237923, 0.929753, 7.000965], [9.248239, 0.69803, 8.259604], [8.44227, 2.553195, 9.521706], [17.287357, 8.590371, 7.001119], [19.297318, 8.356804, 8.257618], [18.491181, 10.21116, 9.517487], [14.073551, 7.193842, 7.000981], [16.083011, 6.964817, 8.260704], [15.279686, 8.822585, 9.52173], [10.853283, 5.802877, 7.000421], [12.86513, 5.571281, 8.257848], [12.057974, 7.427925, 9.519322], [7.638524, 4.409716, 7.002237], [9.648129, 4.178841, 8.260532], [8.846792, 6.038171, 9.520002], [4.423157, 3.017197, 7.000164], [6.43333, 2.785255, 8.260733], [5.631299, 4.642307, 9.51847], [1.203145, 1.625912, 7.000843], [3.213721, 1.393409, 8.25844], [2.412997, 3.25086, 9.520964], [13.26812, 0.228973, 7.000812], [1.4e-05, -0.000466, 8.261304], [14.478174, 1.861056, 9.513296], [17.691264, 12.070951, 7.000014], [19.70072, 11.837454, 8.260211], [11.260035, 0.462236, 9.519611], [14.472432, 10.67718, 7.000543], [16.483211, 10.446385, 8.259689], [15.68218, 12.308554, 9.513922], [11.257862, 9.286357, 7.0], [13.26855, 9.050959, 8.259237], [12.469422, 10.907055, 9.509218], [8.0415, 7.892573, 7.000351], [10.050574, 7.66062, 8.2596], [9.246907, 9.517405, 9.520234], [4.825491, 6.499072, 7.000459], [6.835243, 6.266767, 8.259083], [6.031883, 8.128986, 9.504529], [16.886746, 5.107483, 7.000532], [3.619297, 4.873529, 8.259341], [18.09476, 6.725875, 9.516592], [11.658348, 12.767313, 7.000975], [13.669882, 12.535231, 8.256802], [5.217642, 1.16026, 9.51099], [8.445276, 11.3756, 7.001594], [10.453731, 11.142549, 8.260191], [9.650214, 12.996545, 9.519892], [20.504914, 9.981555, 7.000874], [7.238496, 9.751469, 8.25817], [21.707175, 11.607112, 9.520151], [7.950664, 8.991774, 15.994939], [6.039026, 10.094241, 14.437853], [6.039638, 7.885867, 12.894774], [11.769326, 8.989674, 15.994857], [9.859116, 10.093506, 14.438398], [9.859787, 7.886718, 12.876224], [15.588012, 8.990028, 15.995854], [13.679383, 10.092862, 14.437765], [13.68051, 7.888338, 12.876343], [19.406748, 8.991397, 15.994603], [17.497513, 10.09349, 14.438053], [17.495985, 7.892572, 12.878875], [6.039775, 5.680901, 15.995056], [4.129792, 6.784737, 14.438309], [4.127117, 4.581393, 12.877806], [9.857329, 5.683233, 15.995264], [7.94992, 6.785961, 14.438101], [7.948341, 4.578949, 12.874918], [13.679795, 5.68347, 15.9949], [11.767968, 6.78581, 14.439056], [11.770092, 4.585455, 12.889697], [17.498916, 5.683833, 15.995135], [15.588233, 6.786278, 14.436587], [15.591533, 4.576454, 12.88335], [4.129464, 2.374789, 15.994792], [2.219968, 3.478208, 14.439539], [2.220429, 1.274103, 12.87754], [7.950509, 2.37595, 15.995795], [6.039553, 3.477756, 14.437278], [6.045628, 1.273429, 12.886809], [11.768555, 2.374733, 15.99462], [9.858329, 3.47746, 14.436895], [9.857118, 1.273767, 12.877223], [15.58817, 2.374437, 15.994929], [13.678875, 3.478107, 14.438262], [13.674565, 1.269535, 12.883931], [9.857986, 12.299625, 15.995518], [0.310141, 0.169767, 14.436285], [7.951804, 11.196223, 12.875958], [13.679004, 12.298294, 15.994378], [4.128668, 0.169748, 14.438187], [11.763714, 11.198905, 12.888071], [17.498206, 12.298827, 15.994849], [7.949794, 0.171026, 14.438413], [15.587804, 11.190428, 12.882209], [21.318734, 12.29749, 15.995519], [11.768928, 0.169338, 14.439101], [19.411467, 11.199148, 12.879344]]}}, "run_times": ["r²SCAN+rVV10 relaxation of a free sheet in VASP, on 9×9 k-points (3 atoms): 196 s on 16 vCPUs (Intel Xeon).", "r²SCAN and HSE06 bands of a free sheet in VASP, on 18×18 k-points (3 atoms): 285 s on 16 vCPUs (AMD EPYC).", "r²SCAN bands of a free sheet with spin–orbit coupling in VASP, on 36×36 k-points (3 atoms): 313 s on 16 vCPUs (AMD EPYC).", "r²SCAN+rVV10 relaxation of a free sheet in VASP, on 8×8 k-points (3 atoms): 303 s on 16 vCPUs (Intel Xeon).", "r²SCAN and HSE06 bands of a free sheet in VASP, on 12×12 k-points (3 atoms): 206 s on 16 vCPUs (AMD EPYC).", "r²SCAN bands of a free sheet with spin–orbit coupling in VASP, on 24×24 k-points (3 atoms): 168 s on 16 vCPUs (AMD EPYC).", "r²SCAN+rVV10 search for the stack's spacing in VASP, on 2×2 k-points (105 atoms): 772 s on 60 vCPUs (Intel Xeon).", "r²SCAN+rVV10 relaxation of the stack in VASP, on 2×2 k-points (105 atoms): 1,499 s on 60 vCPUs (Intel Xeon).", "r²SCAN+rVV10 energy and dipole of the stack in VASP, on 2×2 k-points (105 atoms): 1,688 s on 60 vCPUs (AMD EPYC).", "r²SCAN+rVV10 energy and dipole of the stack's lower sheet in VASP, on 2×2 k-points (57 atoms): 2,964 s on 60 vCPUs (Intel Xeon).", "r²SCAN+rVV10 energy and dipole of the stack's upper sheet in VASP, on 2×2 k-points (48 atoms): 403 s on 60 vCPUs (Intel Xeon)."]}